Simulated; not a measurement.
{"material": "amorphous Zr₀.₇Nb₀.₃O₁.₃₁N₀.₅₆ on 4H-SiC", "family": "amorphous insulators on GaN and silicon carbide", "design": {"channel": "4H-SiC", "host": "Zr", "guest": "Nb", "share": 0.3, "nitrogen": 0.3}, "what": "one periodic stack of amorphous Zr₀.₇Nb₀.₃O₁.₃₁N₀.₅₆ and 4H-SiC(0001), with two interfaces", "formula": "Nb10Zr24C120H24N22O52Si120", "method": "Quenched from the melt with the learned potential PET-MAD, and partly relaxed in r²SCAN with the channel's inner planes held. The barriers use this stack's line-up, HSE06 edges for the channel, and dielectric-dependent PBE0 edges for the vibrating glass. The channel is two mirrored halves, whose backs are capped with hydrogen and face each other across a gap.", "check_against_measurements": {"summary": "Barriers for holes were compared with 18 photoemission values from three groups, mostly of simple oxides on GaN. A change of insulator within one group's values was 0.63 eV off, against 1.03 eV for predicting no change, but among the metal oxides alone it was hardly better than predicting no change. Barriers for electrons failed the same check (1.6 eV off, no better than no change), and oxynitrides, the interface's own dipole and the other properties are unchecked.", "properties": {"barrier for holes": {"bar": "missed, with an error in a change of 0.63 eV, where 0.5 was allowed and predicting no change gives 1.03", "least_change_taken_as_resolved": "0.65 eV"}}, "failed": {"barrier for electrons": "an error in a change of 1.63 eV, against a bar of 0.50 and 1.60 for predicting no change"}}, "known_limit": "Against 12 measured cases on GaN and SiC, ten of this method's conduction edges were within about 0.8 eV, as often high as low. MgO's was about 3 eV too low, and that of an oxide of Al and Ti 1.5 eV too high. So a change in the barrier for electrons between insulators was no better than predicting none.", "caveats": ["By our own rule, a cell is partly crystallised if its cations' strongest Bragg peak is over half a perfect crystal's. Glassy ones have 0.15 to 0.4 of it, and some lie between.", "The hybrid's gaps of these glasses can miss those of real films by about 2 eV either way. Silica's is 9.9 eV against a measured 8.9 (Afanas'ev and Stesmans, 2000), and MgO's barriers on GaN are 2.3 eV for holes and 0.1 for electrons, against a measured 1.2 and 2.8 (Supardan and colleagues, 2019)."], "quench_ps": 14.1, "partly_crystallised": false, "strongest_bragg_peak_of_the_cations": 0.263, "barriers_ev": {"electrons": -0.987, "holes": 1.273}, "r2scan_gap_at_one_k_point_ev": 1.7, "largest_force_left_ev_angstrom": 0.076, "structure_from_learned_potential": {"lattice_angstrom": [[9.228, 5.328, 0.0], [-9.228, 5.328, 0.0], [0.0, 0.0, 43.951]], "sites_fractional": [["Si", 0.0016, 0.5053, 0.6238], ["Si", 0.1653, 0.8338, 0.6252], ["Si", 0.998, 0.0005, 0.6227], ["Si", 0.1628, 0.3336, 0.6229], ["Si", 0.3338, 0.6745, 0.6237], ["Si", 0.3307, 0.1684, 0.6235], ["Si", 0.4945, 0.5024, 0.6235], ["Si", 0.6605, 0.836, 0.6254], ["Si", 0.5005, 0.0063, 0.6223], ["Si", 0.6678, 0.339, 0.6249], ["Si", 0.8319, 0.6703, 0.6236], ["Si", 0.8331, 0.1725, 0.6242], ["C", 0.1662, 0.6696, 0.6093], ["C", 0.3304, 0.0015, 0.6095], ["C", 0.1651, 0.1684, 0.6086], ["C", 0.3293, 0.5034, 0.6095], ["C", 0.4992, 0.8379, 0.6088], ["C", 0.4999, 0.3362, 0.6098], ["C", 0.6637, 0.6703, 0.6099], ["C", 0.8296, 0.0022, 0.6103], ["C", 0.6684, 0.1732, 0.6094], ["C", 0.8337, 0.5034, 0.6097], ["C", 0.9998, 0.8347, 0.6096], ["C", 0.9986, 0.3369, 0.6093], ["Si", 0.1665, 0.6671, 0.5665], ["Si", 0.3322, 0.9999, 0.5665], ["Si", 0.1666, 0.1669, 0.5661], ["Si", 0.3325, 0.5006, 0.5664], ["Si", 0.5, 0.8339, 0.5662], ["Si", 0.5003, 0.3338, 0.5666], ["Si", 0.6661, 0.6676, 0.5668], ["Si", 0.832, 0.0001, 0.5668], ["Si", 0.6673, 0.1682, 0.5664], ["Si", 0.8332, 0.5003, 0.5666], ["Si", 0.0003, 0.8334, 0.5666], ["Si", 0.9997, 0.3339, 0.5663], ["C", 0.1667, 0.5, 0.552], ["C", 0.3333, 0.8333, 0.552], ["C", 0.1667, 1.0, 0.552], ["C", 0.3333, 0.3333, 0.552], ["C", 0.5, 0.6667, 0.552], ["C", 0.5, 0.1667, 0.552], ["C", 0.6667, 0.5, 0.552], ["C", 0.8333, 0.8333, 0.552], ["C", 0.6667, 1.0, 0.552], ["C", 0.8333, 0.3333, 0.552], ["C", 0.0, 0.6667, 0.552], ["C", 0.0, 0.1667, 0.552], ["Si", 0.1667, 0.5, 0.5089], ["Si", 0.3333, 0.8333, 0.5089], ["Si", 0.1667, 1.0, 0.5089], ["Si", 0.3333, 0.3333, 0.5089], ["Si", 0.5, 0.6667, 0.5089], ["Si", 0.5, 0.1667, 0.5089], ["Si", 0.6667, 0.5, 0.5089], ["Si", 0.8333, 0.8333, 0.5089], ["Si", 0.6667, 1.0, 0.5089], ["Si", 0.8333, 0.3333, 0.5089], ["Si", 0.0, 0.6667, 0.5089], ["Si", 0.0, 0.1667, 0.5089], ["C", 0.1667, 0.6667, 0.4946], ["C", 0.3333, 0.0, 0.4946], ["C", 0.1667, 0.1667, 0.4946], ["C", 0.3333, 0.5, 0.4946], ["C", 0.5, 0.8333, 0.4946], ["C", 0.5, 0.3333, 0.4946], ["C", 0.6667, 0.6667, 0.4946], ["C", 0.8333, 0.0, 0.4946], ["C", 0.6667, 0.1667, 0.4946], ["C", 0.8333, 0.5, 0.4946], ["C", 0.0, 0.8333, 0.4946], ["C", 0.0, 0.3333, 0.4946], ["Si", 0.1667, 0.6667, 0.4516], ["Si", 0.3333, 0.0, 0.4516], ["Si", 0.1667, 0.1667, 0.4516], ["Si", 0.3333, 0.5, 0.4516], ["Si", 0.5, 0.8333, 0.4516], ["Si", 0.5, 0.3333, 0.4516], ["Si", 0.6667, 0.6667, 0.4516], ["Si", 0.8333, 0.0, 0.4516], ["Si", 0.6667, 0.1667, 0.4516], ["Si", 0.8333, 0.5, 0.4516], ["Si", 0.0, 0.8333, 0.4516], ["Si", 0.0, 0.3333, 0.4516], ["C", 1.0, 0.5, 0.4375], ["C", 0.1667, 0.8333, 0.4375], ["C", 0.0, 0.0, 0.4375], ["C", 0.1667, 0.3333, 0.4375], ["C", 0.3333, 0.6667, 0.4375], ["C", 0.3333, 0.1667, 0.4375], ["C", 0.5, 0.5, 0.4375], ["C", 0.6667, 0.8333, 0.4375], ["C", 0.5, 1.0, 0.4375], ["C", 0.6667, 0.3333, 0.4375], ["C", 0.8333, 0.6667, 0.4375], ["C", 0.8333, 0.1667, 0.4375], ["Si", 1.0, 0.5, 0.3944], ["Si", 0.1667, 0.8333, 0.3944], ["Si", 0.0, 0.0, 0.3944], ["Si", 0.1667, 0.3333, 0.3944], ["Si", 0.3333, 0.6667, 0.3944], ["Si", 0.3333, 0.1667, 0.3944], ["Si", 0.5, 0.5, 0.3944], ["Si", 0.6667, 0.8333, 0.3944], ["Si", 0.5, 1.0, 0.3944], ["Si", 0.6667, 0.3333, 0.3944], ["Si", 0.8333, 0.6667, 0.3944], ["Si", 0.8333, 0.1667, 0.3944], ["C", 0.1667, 0.6667, 0.38], ["C", 0.3333, 0.0, 0.38], ["C", 0.1667, 0.1667, 0.38], ["C", 0.3333, 0.5, 0.38], ["C", 0.5, 0.8333, 0.38], ["C", 0.5, 0.3333, 0.38], ["C", 0.6667, 0.6667, 0.38], ["C", 0.8333, 0.0, 0.38], ["C", 0.6667, 0.1667, 0.38], ["C", 0.8333, 0.5, 0.38], ["C", 0.0, 0.8333, 0.38], ["C", 0.0, 0.3333, 0.38], ["H", 0.1667, 0.6667, 0.3557], ["H", 0.3333, 0.0, 0.3557], ["H", 0.1667, 0.1667, 0.3557], ["H", 0.3333, 0.5, 0.3557], ["H", 0.5, 0.8333, 0.3557], ["H", 0.5, 0.3333, 0.3557], ["H", 0.6667, 0.6667, 0.3557], ["H", 0.8333, 0.0, 0.3557], ["H", 0.6667, 0.1667, 0.3557], ["H", 0.8333, 0.5, 0.3557], ["H", 0.0, 0.8333, 0.3557], ["H", 0.0, 0.3333, 0.3557], ["Si", 0.003, 0.5033, 0.9969], ["Si", 0.1711, 0.8374, 0.0004], ["Si", 0.0019, 0.0063, 0.0007], ["Si", 0.1724, 0.3349, 0.9989], ["Si", 0.335, 0.668, 0.999], ["Si", 0.3349, 0.1669, 0.0001], ["Si", 0.5024, 0.5029, 0.0021], ["Si", 0.668, 0.8356, 0.9996], ["Si", 0.5016, 0.0012, 0.9998], ["Si", 0.6704, 0.3359, 0.9993], ["Si", 0.8409, 0.6732, 0.9988], ["Si", 0.8339, 0.1677, 0.0009], ["C", 0.168, 0.6674, 0.0134], ["C", 0.3367, 0.0024, 0.0145], ["C", 0.1695, 0.1697, 0.0146], ["C", 0.3347, 0.5018, 0.0143], ["C", 0.5012, 0.8341, 0.014], ["C", 0.5024, 0.3348, 0.014], ["C", 0.671, 0.6699, 0.0138], ["C", 0.8336, 0.0017, 0.0147], ["C", 0.668, 0.1686, 0.0141], ["C", 0.8376, 0.5035, 0.0135], ["C", 0.0039, 0.839, 0.0139], ["C", 0.0038, 0.3361, 0.0124], ["Si", 0.1665, 0.6664, 0.0567], ["Si", 0.3338, 0.0002, 0.0573], ["Si", 0.1671, 0.1673, 0.0574], ["Si", 0.3331, 0.5002, 0.0573], ["Si", 0.5, 0.8333, 0.057], ["Si", 0.5005, 0.3334, 0.0572], ["Si", 0.6677, 0.6674, 0.0572], ["Si", 0.8331, 0.0002, 0.0575], ["Si", 0.6668, 0.167, 0.0572], ["Si", 0.8346, 0.5008, 0.0567], ["Si", 0.0005, 0.8341, 0.0571], ["Si", 0.0009, 0.3344, 0.0565], ["C", 0.1667, 0.5, 0.0715], ["C", 0.3333, 0.8333, 0.0715], ["C", 0.1667, 1.0, 0.0715], ["C", 0.3333, 0.3333, 0.0715], ["C", 0.5, 0.6667, 0.0715], ["C", 0.5, 0.1667, 0.0715], ["C", 0.6667, 0.5, 0.0715], ["C", 0.8333, 0.8333, 0.0715], ["C", 0.6667, 1.0, 0.0715], ["C", 0.8333, 0.3333, 0.0715], ["C", 0.0, 0.6667, 0.0715], ["C", 0.0, 0.1667, 0.0715], ["Si", 0.1667, 0.5, 0.1146], ["Si", 0.3333, 0.8333, 0.1146], ["Si", 0.1667, 1.0, 0.1146], ["Si", 0.3333, 0.3333, 0.1146], ["Si", 0.5, 0.6667, 0.1146], ["Si", 0.5, 0.1667, 0.1146], ["Si", 0.6667, 0.5, 0.1146], ["Si", 0.8333, 0.8333, 0.1146], ["Si", 0.6667, 1.0, 0.1146], ["Si", 0.8333, 0.3333, 0.1146], ["Si", 0.0, 0.6667, 0.1146], ["Si", 0.0, 0.1667, 0.1146], ["C", 0.1667, 0.6667, 0.1289], ["C", 0.3333, 0.0, 0.1289], ["C", 0.1667, 0.1667, 0.1289], ["C", 0.3333, 0.5, 0.1289], ["C", 0.5, 0.8333, 0.1289], ["C", 0.5, 0.3333, 0.1289], ["C", 0.6667, 0.6667, 0.1289], ["C", 0.8333, 0.0, 0.1289], ["C", 0.6667, 0.1667, 0.1289], ["C", 0.8333, 0.5, 0.1289], ["C", 0.0, 0.8333, 0.1289], ["C", 0.0, 0.3333, 0.1289], ["Si", 0.1667, 0.6667, 0.1719], ["Si", 0.3333, 0.0, 0.1719], ["Si", 0.1667, 0.1667, 0.1719], ["Si", 0.3333, 0.5, 0.1719], ["Si", 0.5, 0.8333, 0.1719], ["Si", 0.5, 0.3333, 0.1719], ["Si", 0.6667, 0.6667, 0.1719], ["Si", 0.8333, 0.0, 0.1719], ["Si", 0.6667, 0.1667, 0.1719], ["Si", 0.8333, 0.5, 0.1719], ["Si", 0.0, 0.8333, 0.1719], ["Si", 0.0, 0.3333, 0.1719], ["C", 1.0, 0.5, 0.1861], ["C", 0.1667, 0.8333, 0.1861], ["C", 0.0, 0.0, 0.1861], ["C", 0.1667, 0.3333, 0.1861], ["C", 0.3333, 0.6667, 0.1861], ["C", 0.3333, 0.1667, 0.1861], ["C", 0.5, 0.5, 0.1861], ["C", 0.6667, 0.8333, 0.1861], ["C", 0.5, 1.0, 0.1861], ["C", 0.6667, 0.3333, 0.1861], ["C", 0.8333, 0.6667, 0.1861], ["C", 0.8333, 0.1667, 0.1861], ["Si", 1.0, 0.5, 0.2292], ["Si", 0.1667, 0.8333, 0.2292], ["Si", 0.0, 0.0, 0.2292], ["Si", 0.1667, 0.3333, 0.2292], ["Si", 0.3333, 0.6667, 0.2292], ["Si", 0.3333, 0.1667, 0.2292], ["Si", 0.5, 0.5, 0.2292], ["Si", 0.6667, 0.8333, 0.2292], ["Si", 0.5, 1.0, 0.2292], ["Si", 0.6667, 0.3333, 0.2292], ["Si", 0.8333, 0.6667, 0.2292], ["Si", 0.8333, 0.1667, 0.2292], ["C", 0.1667, 0.6667, 0.2435], ["C", 0.3333, 0.0, 0.2435], ["C", 0.1667, 0.1667, 0.2435], ["C", 0.3333, 0.5, 0.2435], ["C", 0.5, 0.8333, 0.2435], ["C", 0.5, 0.3333, 0.2435], ["C", 0.6667, 0.6667, 0.2435], ["C", 0.8333, 0.0, 0.2435], ["C", 0.6667, 0.1667, 0.2435], ["C", 0.8333, 0.5, 0.2435], ["C", 0.0, 0.8333, 0.2435], ["C", 0.0, 0.3333, 0.2435], ["H", 0.1667, 0.6667, 0.2678], ["H", 0.3333, 0.0, 0.2678], ["H", 0.1667, 0.1667, 0.2678], ["H", 0.3333, 0.5, 0.2678], ["H", 0.5, 0.8333, 0.2678], ["H", 0.5, 0.3333, 0.2678], ["H", 0.6667, 0.6667, 0.2678], ["H", 0.8333, 0.0, 0.2678], ["H", 0.6667, 0.1667, 0.2678], ["H", 0.8333, 0.5, 0.2678], ["H", 0.0, 0.8333, 0.2678], ["H", 0.0, 0.3333, 0.2678], ["O", 0.8092, 0.6157, 0.8233], ["O", 0.8634, 0.1837, 0.9057], ["O", 0.7078, 0.5732, 0.7629], ["Nb", 0.2351, 0.6407, 0.8104], ["Zr", 0.1863, 0.6905, 0.6946], ["Zr", 0.9766, 0.1307, 0.6893], ["O", 0.2871, 0.0738, 0.7271], ["N", 0.9266, 0.8257, 0.7662], ["Nb", 0.6969, 0.122, 0.8743], ["Nb", 0.9405, 0.6387, 0.7469], ["Zr", 0.6596, 0.5468, 0.6891], ["O", 0.6707, 0.2533, 0.8981], ["N", 0.9993, 0.5048, 0.9565], ["O", 0.5365, 0.097, 0.7751], ["N", 0.4758, 0.4936, 0.6623], ["O", 0.8398, 0.5361, 0.9072], ["O", 0.2596, 0.3348, 0.9052], ["O", 0.0092, 0.5106, 0.6619], ["N", 0.9026, 0.28, 0.7795], ["Zr", 0.7178, 0.1056, 0.7514], ["Zr", 0.7541, 0.6019, 0.8691], ["N", 0.1978, 0.9953, 0.784], ["N", 0.3952, 0.8883, 0.7106], ["Nb", 0.893, 0.4115, 0.807], ["Nb", 0.2542, 0.1973, 0.8044], ["Nb", 0.4999, 0.782, 0.6984], ["O", 0.5085, 0.0249, 0.6589], ["N", 0.3394, 0.6627, 0.9597], ["O", 0.1955, 0.8038, 0.8304], ["O", 0.8287, 0.1642, 0.9627], ["N", 0.4991, 0.0097, 0.8573], ["N", 0.0009, 0.6112, 0.7855], ["Zr", 0.551, 0.189, 0.8206], ["Zr", 0.817, 0.9999, 0.9329], ["Zr", 0.4137, 0.837, 0.9314], ["O", 0.1528, 0.3162, 0.6603], ["O", 0.1172, 0.7906, 0.7294], ["N", 0.1576, 0.2472, 0.7177], ["Zr", 0.8584, 0.3727, 0.6946], ["Nb", 0.9208, 0.9364, 0.8696], ["O", 0.4955, 0.9926, 0.9626], ["O", 0.6765, 0.8463, 0.9622], ["O", 0.1729, 0.8355, 0.9631], ["O", 0.1652, 0.8196, 0.6621], ["N", 0.4831, 0.3533, 0.7128], ["Zr", 0.4446, 0.1038, 0.6922], ["O", 0.3462, 0.6158, 0.7129], ["O", 0.239, 0.8101, 0.9053], ["O", 0.2942, 0.1103, 0.8957], ["Zr", 0.3901, 0.3048, 0.8727], ["N", 0.8521, 0.6799, 0.9594], ["N", 0.4375, 0.3174, 0.7857], ["O", 0.74, 0.7711, 0.8907], ["O", 0.5938, 0.7005, 0.7854], ["O", 0.5856, 0.6203, 0.8464], ["O", 0.2179, 0.4955, 0.7828], ["Zr", 0.3229, 0.9335, 0.7554], ["N", 0.765, 0.9769, 0.8512], ["O", 0.6979, 0.371, 0.794], ["N", 0.095, 0.1795, 0.7773], ["O", 0.3229, 0.1601, 0.9631], ["Zr", 0.0948, 0.3681, 0.7478], ["O", 0.505, 0.5076, 0.9636], ["O", 0.9991, 0.0278, 0.9633], ["Zr", 0.3633, 0.5146, 0.9327], ["O", 0.8213, 0.6638, 0.6604], ["O", 0.618, 0.9393, 0.9064], ["O", 0.1924, 0.3357, 0.961], ["Zr", 0.8267, 0.3225, 0.933], ["Zr", 0.2832, 0.9373, 0.8674], ["O", 0.7711, 0.9819, 0.781], ["O", 0.2741, 0.3223, 0.8389], ["O", 0.5832, 0.3755, 0.8466], ["O", 0.886, 0.2204, 0.7209], ["Zr", 0.1824, 0.1539, 0.9325], ["N", 0.7838, 0.4896, 0.7193], ["N", 0.996, 0.0273, 0.9063], ["O", 0.6423, 0.695, 0.7161], ["O", 0.0576, 0.4948, 0.8331], ["O", 0.6785, 0.35, 0.6628], ["O", 0.6375, 0.8349, 0.6627], ["O", 0.3863, 0.6956, 0.8367], ["Zr", 0.5636, 0.782, 0.8659], ["O", 0.3426, 0.1226, 0.838], ["N", 0.3309, 0.1742, 0.663], ["O", 0.9934, 0.0025, 0.6595], ["Nb", 0.0987, 0.0435, 0.7475], ["O", 0.9206, 0.9778, 0.7231], ["Zr", 0.6747, 0.5066, 0.9395], ["Zr", 0.018, 0.8079, 0.8122], ["Nb", 0.3286, 0.3261, 0.6862], ["O", 0.0217, 0.0252, 0.8292], ["O", 0.6403, 0.9101, 0.7321], ["Zr", 0.0249, 0.6846, 0.9351], ["O", 0.3224, 0.7788, 0.779], ["O", 0.6337, 0.1999, 0.7203], ["O", 0.4205, 0.673, 0.9017], ["O", 0.3397, 0.6958, 0.6609], ["O", 0.846, 0.1903, 0.662], ["N", 0.9743, 0.7916, 0.8627], ["N", 0.7705, 0.2306, 0.8352], ["Nb", 0.7294, 0.7906, 0.755], ["Zr", 0.5974, 0.3468, 0.7482], ["N", 0.6746, 0.3385, 0.9601], ["Zr", 0.8914, 0.1106, 0.8134], ["Zr", 0.6011, 0.5259, 0.8056], ["N", 0.0418, 0.5124, 0.7234], ["O", 0.5462, 0.4767, 0.9017]]}, "structure_after_r2scan": {"lattice_angstrom": [[9.228, 5.328, 0.0], [-9.228, 5.328, 0.0], [0.0, 0.0, 43.951]], "sites_fractional": [["Si", 0.0005, 0.5012, 0.6233], ["Si", 0.1656, 0.8301, 0.6252], ["Si", 0.9978, 0.996, 0.6225], ["Si", 0.1622, 0.3291, 0.6231], ["Si", 0.3329, 0.6691, 0.6234], ["Si", 0.3301, 0.164, 0.6233], ["Si", 0.4948, 0.498, 0.6235], ["Si", 0.6597, 0.8311, 0.6254], ["Si", 0.5001, 0.0024, 0.6223], ["Si", 0.6683, 0.335, 0.6242], ["Si", 0.8321, 0.6669, 0.6232], ["Si", 0.8334, 0.1678, 0.6239], ["C", 0.1659, 0.666, 0.6093], ["C", 0.3304, 0.9979, 0.6095], ["C", 0.1645, 0.1646, 0.6086], ["C", 0.3293, 0.4993, 0.6097], ["C", 0.4986, 0.8343, 0.6091], ["C", 0.4995, 0.3323, 0.6098], ["C", 0.6636, 0.6667, 0.61], ["C", 0.8293, 0.998, 0.6104], ["C", 0.6683, 0.169, 0.6094], ["C", 0.8335, 0.5005, 0.6093], ["C", 0.0001, 0.8312, 0.6095], ["C", 0.9985, 0.3334, 0.6093], ["Si", 0.1665, 0.6666, 0.5664], ["Si", 0.3321, 0.9992, 0.5665], ["Si", 0.1665, 0.1663, 0.5661], ["Si", 0.3324, 0.4998, 0.5664], ["Si", 0.4999, 0.8333, 0.5663], ["Si", 0.5002, 0.333, 0.5666], ["Si", 0.6659, 0.6669, 0.5667], ["Si", 0.8318, 0.9992, 0.5668], ["Si", 0.6674, 0.1675, 0.5664], ["Si", 0.8333, 0.4999, 0.5664], ["Si", 0.0004, 0.8327, 0.5665], ["Si", 0.9997, 0.3334, 0.5663], ["C", 0.1667, 0.5, 0.552], ["C", 0.3333, 0.8333, 0.552], ["C", 0.1667, 1.0, 0.552], ["C", 0.3333, 0.3333, 0.552], ["C", 0.5, 0.6667, 0.552], ["C", 0.5, 0.1667, 0.552], ["C", 0.6667, 0.5, 0.552], ["C", 0.8333, 0.8333, 0.552], ["C", 0.6667, 1.0, 0.552], ["C", 0.8333, 0.3333, 0.552], ["C", 0.0, 0.6667, 0.552], ["C", 0.0, 0.1667, 0.552], ["Si", 0.1667, 0.5, 0.5089], ["Si", 0.3333, 0.8333, 0.5089], ["Si", 0.1667, 1.0, 0.5089], ["Si", 0.3333, 0.3333, 0.5089], ["Si", 0.5, 0.6667, 0.5089], ["Si", 0.5, 0.1667, 0.5089], ["Si", 0.6667, 0.5, 0.5089], ["Si", 0.8333, 0.8333, 0.5089], ["Si", 0.6667, 1.0, 0.5089], ["Si", 0.8333, 0.3333, 0.5089], ["Si", 0.0, 0.6667, 0.5089], ["Si", 0.0, 0.1667, 0.5089], ["C", 0.1667, 0.6667, 0.4946], ["C", 0.3333, 0.0, 0.4946], ["C", 0.1667, 0.1667, 0.4946], ["C", 0.3333, 0.5, 0.4946], ["C", 0.5, 0.8333, 0.4946], ["C", 0.5, 0.3333, 0.4946], ["C", 0.6667, 0.6667, 0.4946], ["C", 0.8333, 0.0, 0.4946], ["C", 0.6667, 0.1667, 0.4946], ["C", 0.8333, 0.5, 0.4946], ["C", 0.0, 0.8333, 0.4946], ["C", 0.0, 0.3333, 0.4946], ["Si", 0.1667, 0.6667, 0.4516], ["Si", 0.3333, 0.0, 0.4516], ["Si", 0.1667, 0.1667, 0.4516], ["Si", 0.3333, 0.5, 0.4516], ["Si", 0.5, 0.8333, 0.4516], ["Si", 0.5, 0.3333, 0.4516], ["Si", 0.6667, 0.6667, 0.4516], ["Si", 0.8333, 0.0, 0.4516], ["Si", 0.6667, 0.1667, 0.4516], ["Si", 0.8333, 0.5, 0.4516], ["Si", 0.0, 0.8333, 0.4516], ["Si", 0.0, 0.3333, 0.4516], ["C", 1.0, 0.5, 0.4375], ["C", 0.1667, 0.8333, 0.4375], ["C", 0.0, 0.0, 0.4375], ["C", 0.1667, 0.3333, 0.4375], ["C", 0.3333, 0.6667, 0.4375], ["C", 0.3333, 0.1667, 0.4375], ["C", 0.5, 0.5, 0.4375], ["C", 0.6667, 0.8333, 0.4375], ["C", 0.5, 1.0, 0.4375], ["C", 0.6667, 0.3333, 0.4375], ["C", 0.8333, 0.6667, 0.4375], ["C", 0.8333, 0.1667, 0.4375], ["Si", 1.0, 0.5, 0.3944], ["Si", 0.1667, 0.8333, 0.3944], ["Si", 0.0, 0.0, 0.3944], ["Si", 0.1667, 0.3333, 0.3944], ["Si", 0.3333, 0.6667, 0.3944], ["Si", 0.3333, 0.1667, 0.3944], ["Si", 0.5, 0.5, 0.3944], ["Si", 0.6667, 0.8333, 0.3944], ["Si", 0.5, 1.0, 0.3944], ["Si", 0.6667, 0.3333, 0.3944], ["Si", 0.8333, 0.6667, 0.3944], ["Si", 0.8333, 0.1667, 0.3944], ["C", 0.1667, 0.6667, 0.38], ["C", 0.3333, 0.0, 0.38], ["C", 0.1667, 0.1667, 0.38], ["C", 0.3333, 0.5, 0.38], ["C", 0.5, 0.8333, 0.38], ["C", 0.5, 0.3333, 0.38], ["C", 0.6667, 0.6667, 0.38], ["C", 0.8333, 0.0, 0.38], ["C", 0.6667, 0.1667, 0.38], ["C", 0.8333, 0.5, 0.38], ["C", 0.0, 0.8333, 0.38], ["C", 0.0, 0.3333, 0.38], ["H", 0.1667, 0.6667, 0.3557], ["H", 0.3333, 0.0, 0.3557], ["H", 0.1667, 0.1667, 0.3557], ["H", 0.3333, 0.5, 0.3557], ["H", 0.5, 0.8333, 0.3557], ["H", 0.5, 0.3333, 0.3557], ["H", 0.6667, 0.6667, 0.3557], ["H", 0.8333, 0.0, 0.3557], ["H", 0.6667, 0.1667, 0.3557], ["H", 0.8333, 0.5, 0.3557], ["H", 0.0, 0.8333, 0.3557], ["H", 0.0, 0.3333, 0.3557], ["Si", 0.0017, 0.5001, 0.9973], ["Si", 0.1683, 0.8352, 0.0004], ["Si", 0.0012, 0.0035, 0.0012], ["Si", 0.169, 0.3307, 0.9994], ["Si", 0.3337, 0.6659, 0.9994], ["Si", 0.3341, 0.1647, 0.0005], ["Si", 0.5007, 0.5002, 0.0018], ["Si", 0.6667, 0.8336, 1.0], ["Si", 0.4996, 0.9979, 0.9998], ["Si", 0.6696, 0.3333, 0.9994], ["Si", 0.8391, 0.6697, 0.9985], ["Si", 0.8326, 0.1655, 0.0012], ["C", 0.1668, 0.6661, 0.0134], ["C", 0.3351, 0.9999, 0.0145], ["C", 0.1687, 0.1671, 0.0149], ["C", 0.3332, 0.4989, 0.0142], ["C", 0.5003, 0.8322, 0.0143], ["C", 0.5016, 0.3332, 0.0139], ["C", 0.6692, 0.6674, 0.0135], ["C", 0.833, 0.9998, 0.0148], ["C", 0.6663, 0.1656, 0.0141], ["C", 0.8364, 0.501, 0.0136], ["C", 0.0018, 0.8362, 0.0141], ["C", 0.0022, 0.3335, 0.0128], ["Si", 0.1662, 0.6661, 0.0567], ["Si", 0.3335, 0.9997, 0.0573], ["Si", 0.167, 0.1668, 0.0575], ["Si", 0.3329, 0.4996, 0.0573], ["Si", 0.4997, 0.8329, 0.0571], ["Si", 0.5004, 0.3332, 0.0572], ["Si", 0.6675, 0.6669, 0.057], ["Si", 0.8329, 0.9998, 0.0576], ["Si", 0.6663, 0.1664, 0.0572], ["Si", 0.8343, 0.5004, 0.0566], ["Si", 0.0, 0.8335, 0.0571], ["Si", 0.0006, 0.3339, 0.0567], ["C", 0.1667, 0.5, 0.0715], ["C", 0.3333, 0.8333, 0.0715], ["C", 0.1667, 1.0, 0.0715], ["C", 0.3333, 0.3333, 0.0715], ["C", 0.5, 0.6667, 0.0715], ["C", 0.5, 0.1667, 0.0715], ["C", 0.6667, 0.5, 0.0715], ["C", 0.8333, 0.8333, 0.0715], ["C", 0.6667, 1.0, 0.0715], ["C", 0.8333, 0.3333, 0.0715], ["C", 0.0, 0.6667, 0.0715], ["C", 0.0, 0.1667, 0.0715], ["Si", 0.1667, 0.5, 0.1146], ["Si", 0.3333, 0.8333, 0.1146], ["Si", 0.1667, 1.0, 0.1146], ["Si", 0.3333, 0.3333, 0.1146], ["Si", 0.5, 0.6667, 0.1146], ["Si", 0.5, 0.1667, 0.1146], ["Si", 0.6667, 0.5, 0.1146], ["Si", 0.8333, 0.8333, 0.1146], ["Si", 0.6667, 1.0, 0.1146], ["Si", 0.8333, 0.3333, 0.1146], ["Si", 0.0, 0.6667, 0.1146], ["Si", 0.0, 0.1667, 0.1146], ["C", 0.1667, 0.6667, 0.1289], ["C", 0.3333, 0.0, 0.1289], ["C", 0.1667, 0.1667, 0.1289], ["C", 0.3333, 0.5, 0.1289], ["C", 0.5, 0.8333, 0.1289], ["C", 0.5, 0.3333, 0.1289], ["C", 0.6667, 0.6667, 0.1289], ["C", 0.8333, 0.0, 0.1289], ["C", 0.6667, 0.1667, 0.1289], ["C", 0.8333, 0.5, 0.1289], ["C", 0.0, 0.8333, 0.1289], ["C", 0.0, 0.3333, 0.1289], ["Si", 0.1667, 0.6667, 0.1719], ["Si", 0.3333, 0.0, 0.1719], ["Si", 0.1667, 0.1667, 0.1719], ["Si", 0.3333, 0.5, 0.1719], ["Si", 0.5, 0.8333, 0.1719], ["Si", 0.5, 0.3333, 0.1719], ["Si", 0.6667, 0.6667, 0.1719], ["Si", 0.8333, 0.0, 0.1719], ["Si", 0.6667, 0.1667, 0.1719], ["Si", 0.8333, 0.5, 0.1719], ["Si", 0.0, 0.8333, 0.1719], ["Si", 0.0, 0.3333, 0.1719], ["C", 1.0, 0.5, 0.1861], ["C", 0.1667, 0.8333, 0.1861], ["C", 0.0, 0.0, 0.1861], ["C", 0.1667, 0.3333, 0.1861], ["C", 0.3333, 0.6667, 0.1861], ["C", 0.3333, 0.1667, 0.1861], ["C", 0.5, 0.5, 0.1861], ["C", 0.6667, 0.8333, 0.1861], ["C", 0.5, 1.0, 0.1861], ["C", 0.6667, 0.3333, 0.1861], ["C", 0.8333, 0.6667, 0.1861], ["C", 0.8333, 0.1667, 0.1861], ["Si", 1.0, 0.5, 0.2292], ["Si", 0.1667, 0.8333, 0.2292], ["Si", 0.0, 0.0, 0.2292], ["Si", 0.1667, 0.3333, 0.2292], ["Si", 0.3333, 0.6667, 0.2292], ["Si", 0.3333, 0.1667, 0.2292], ["Si", 0.5, 0.5, 0.2292], ["Si", 0.6667, 0.8333, 0.2292], ["Si", 0.5, 1.0, 0.2292], ["Si", 0.6667, 0.3333, 0.2292], ["Si", 0.8333, 0.6667, 0.2292], ["Si", 0.8333, 0.1667, 0.2292], ["C", 0.1667, 0.6667, 0.2435], ["C", 0.3333, 0.0, 0.2435], ["C", 0.1667, 0.1667, 0.2435], ["C", 0.3333, 0.5, 0.2435], ["C", 0.5, 0.8333, 0.2435], ["C", 0.5, 0.3333, 0.2435], ["C", 0.6667, 0.6667, 0.2435], ["C", 0.8333, 0.0, 0.2435], ["C", 0.6667, 0.1667, 0.2435], ["C", 0.8333, 0.5, 0.2435], ["C", 0.0, 0.8333, 0.2435], ["C", 0.0, 0.3333, 0.2435], ["H", 0.1667, 0.6667, 0.2678], ["H", 0.3333, 0.0, 0.2678], ["H", 0.1667, 0.1667, 0.2678], ["H", 0.3333, 0.5, 0.2678], ["H", 0.5, 0.8333, 0.2678], ["H", 0.5, 0.3333, 0.2678], ["H", 0.6667, 0.6667, 0.2678], ["H", 0.8333, 0.0, 0.2678], ["H", 0.6667, 0.1667, 0.2678], ["H", 0.8333, 0.5, 0.2678], ["H", 0.0, 0.8333, 0.2678], ["H", 0.0, 0.3333, 0.2678], ["O", 0.8058, 0.5928, 0.8232], ["O", 0.8657, 0.1743, 0.9063], ["O", 0.7063, 0.5501, 0.7634], ["Nb", 0.2313, 0.6109, 0.8109], ["Zr", 0.1814, 0.6751, 0.6932], ["Zr", 0.9761, 0.1151, 0.6892], ["O", 0.2777, 0.046, 0.7272], ["N", 0.9236, 0.8, 0.7653], ["Nb", 0.6961, 0.0996, 0.8745], ["Nb", 0.9351, 0.6186, 0.7477], ["Zr", 0.6637, 0.5277, 0.6872], ["O", 0.6672, 0.2316, 0.8975], ["N", 0.9996, 0.5, 0.957], ["O", 0.5322, 0.0608, 0.7765], ["N", 0.478, 0.4866, 0.6627], ["O", 0.8403, 0.5164, 0.9081], ["O", 0.2694, 0.3169, 0.9062], ["O", 0.0061, 0.5042, 0.6614], ["N", 0.9049, 0.2511, 0.7796], ["Zr", 0.7145, 0.0789, 0.7508], ["Zr", 0.7497, 0.5688, 0.8687], ["N", 0.1943, 0.9667, 0.7844], ["N", 0.3908, 0.8628, 0.7107], ["Nb", 0.8898, 0.3796, 0.8066], ["Nb", 0.2524, 0.1683, 0.8043], ["Nb", 0.4943, 0.7559, 0.698], ["O", 0.5072, 0.0205, 0.659], ["N", 0.3389, 0.6582, 0.9602], ["O", 0.1906, 0.7728, 0.8311], ["O", 0.8281, 0.162, 0.9632], ["N", 0.4979, 0.9842, 0.8591], ["N", 0.9946, 0.5827, 0.7856], ["Zr", 0.5488, 0.1609, 0.82], ["Zr", 0.8231, 0.9983, 0.9345], ["Zr", 0.4265, 0.8307, 0.9315], ["O", 0.1522, 0.3084, 0.6606], ["O", 0.1132, 0.7654, 0.7296], ["N", 0.1565, 0.2304, 0.7176], ["Zr", 0.8601, 0.3557, 0.6933], ["Nb", 0.9159, 0.9051, 0.8706], ["O", 0.4925, 0.9848, 0.9626], ["O", 0.6726, 0.8442, 0.9626], ["O", 0.1632, 0.833, 0.9631], ["O", 0.1691, 0.816, 0.6624], ["N", 0.4782, 0.3297, 0.7124], ["Zr", 0.4331, 0.086, 0.6922], ["O", 0.3455, 0.5859, 0.7122], ["O", 0.2448, 0.7939, 0.9065], ["O", 0.2908, 0.0849, 0.8961], ["Zr", 0.391, 0.2788, 0.8727], ["N", 0.8494, 0.6723, 0.959], ["N", 0.436, 0.2893, 0.7862], ["O", 0.7374, 0.739, 0.8897], ["O", 0.5876, 0.6737, 0.7853], ["O", 0.5815, 0.5927, 0.8458], ["O", 0.2168, 0.468, 0.7832], ["Zr", 0.3223, 0.9071, 0.7556], ["N", 0.7638, 0.951, 0.8517], ["O", 0.6971, 0.3413, 0.7929], ["N", 0.0948, 0.1518, 0.7771], ["O", 0.325, 0.1587, 0.9635], ["Zr", 0.0952, 0.3507, 0.7468], ["O", 0.5017, 0.501, 0.963], ["O", 0.9999, 0.0235, 0.9638], ["Zr", 0.3461, 0.4988, 0.9348], ["O", 0.8226, 0.6592, 0.6602], ["O", 0.6278, 0.9231, 0.9068], ["O", 0.1845, 0.3272, 0.9615], ["Zr", 0.8251, 0.3168, 0.9323], ["Zr", 0.2793, 0.91, 0.8677], ["O", 0.7679, 0.9547, 0.781], ["O", 0.2681, 0.2878, 0.8394], ["O", 0.5821, 0.3487, 0.8452], ["O", 0.8805, 0.1995, 0.7208], ["Zr", 0.1833, 0.1336, 0.9319], ["N", 0.7829, 0.4706, 0.7192], ["N", 0.9913, 0.0046, 0.9066], ["O", 0.6406, 0.67, 0.716], ["O", 0.055, 0.4659, 0.833], ["O", 0.6818, 0.3466, 0.6623], ["O", 0.6355, 0.825, 0.663], ["O", 0.3842, 0.6704, 0.8372], ["Zr", 0.5623, 0.7546, 0.8658], ["O", 0.3417, 0.0933, 0.838], ["N", 0.3259, 0.1648, 0.6631], ["O", 0.9938, 0.9912, 0.6593], ["Nb", 0.0932, 0.0164, 0.7477], ["O", 0.9184, 0.959, 0.7232], ["Zr", 0.6715, 0.4997, 0.939], ["Zr", 0.0158, 0.7797, 0.8134], ["Nb", 0.3286, 0.3184, 0.6861], ["O", 0.0135, 0.9897, 0.829], ["O", 0.633, 0.882, 0.7328], ["Zr", 0.0243, 0.6777, 0.9351], ["O", 0.3082, 0.7473, 0.7788], ["O", 0.6232, 0.1741, 0.7215], ["O", 0.4249, 0.6555, 0.9029], ["O", 0.3358, 0.6805, 0.6609], ["O", 0.8468, 0.1816, 0.6619], ["N", 0.9782, 0.7657, 0.8639], ["N", 0.7691, 0.2052, 0.8352], ["Nb", 0.7227, 0.7638, 0.7548], ["Zr", 0.5964, 0.3274, 0.7473], ["N", 0.6759, 0.3351, 0.9601], ["Zr", 0.8882, 0.0792, 0.8132], ["Zr", 0.5978, 0.5, 0.8054], ["N", 0.0411, 0.4881, 0.7218], ["O", 0.5575, 0.4498, 0.8989]]}, "definitions": "The barrier for holes is the channel's valence edge less the insulator's, and that for electrons is the insulator's conduction edge less the channel's. By our own rule, the glass's valence edge passes over one filled level for every 20 anions, which in oxides usually puts it 0.2 to 0.7 eV under the highest, and with nitrogen can put it further. Its conduction edge passes over up to as many empty levels that are spread over fewer than ten atoms.", "run_times": ["r²SCAN and HSE06 on the channel's crystal (8 atoms): 8 s on 16 vCPUs (Intel Xeon).", "melt, quench and vibrations of the glass with PET-MAD, 6 runs (106 atoms): 2,060 to 2,138 s each on 4 vCPUs (AMD EPYC).", "r²SCAN relaxation of the glass in the DFT code, 6 runs (106 atoms): 208 to 1,317 s each on 16 vCPUs (AMD EPYC, Intel Xeon).", "levels of the glass in the DFT code, once with HSE06 and twice with dielectric-dependent PBE0, 6 runs (106 atoms): 224 to 548 s each on 16 vCPUs (AMD EPYC, Intel Xeon).", "melt and quench of the insulator on the channel with PET-MAD, 10 runs (276 atoms): 1,220 to 1,739 s each on 16 vCPUs (AMD EPYC).", "r²SCAN relaxation of the stack in the DFT code, 10 runs (372 atoms): 211 to 527 s each on 16 vCPUs (AMD EPYC, Intel Xeon)."]}